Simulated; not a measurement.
{"series": "Be on Si in 3C-SiC", "what_changes": "the dopant's concentration, and with it the shape of its ordered array", "about": "These values are gathered from the members' own records, and the series may have further members that aren't given here. A pair of members is compared in the methods that have both. The methods disagree on it if two put it in opposite orders, each by more than any stated margin, and it's otherwise too close to tell if one is within that margin. Signs are counted likewise. A percentage is null where the mean size is within the margin. Agreement between methods doesn't show that they're right.", "quantities": [{"quantity": "free electrons for each dopant, with holes negative", "methods_and_checks": ["Plane-wave PAW calculations in VASP 6.6.1 (our patched build) of ordered supercells with the undoped lattice, on r²SCAN's structures (with rVV10 in a layered host), with no spin–orbit coupling. Our own script unfolds their bands onto the host's."], "members": [{"member": "1.56% of the Si sites (7.6×10²⁰ cm⁻³)", "note": "It lowers its site's symmetry to the point group 3m. Another site or form lies close, and the other methods might prefer it. In r²SCAN, TASK and LAK it has a moment. In TASK its carriers are neither clearly free nor clearly bound. In TASK a band edge isn't well defined. In r²SCAN and LAK it mixes so much with the band that its mass is rough.", "r²SCAN": -1.0, "LAK": -1.0}, {"member": "3.12% of the Si sites (1.5×10²¹ cm⁻³)", "note": "It lowers its site's symmetry to the point group 3m. Another site or form lies close, and the other methods might prefer it. In HSE06, r²SCAN, TASK and LAK it has a moment. In HSE06, r²SCAN and TASK its carriers are neither clearly free nor clearly bound. In HSE06, r²SCAN and TASK a band edge isn't well defined.", "LAK": -1.0}, {"member": "6.25% of the Si sites (3.0×10²¹ cm⁻³)", "note": "Another site or form lies close, and the other methods might prefer it. In HSE06 it has a moment. In HSE06 its carriers are neither clearly free nor clearly bound. In r²SCAN, TASK and LAK its effect on the Fermi level is uncertain. In HSE06 a band edge isn't well defined. In r²SCAN, TASK and LAK it mixes so much with the band that its mass is rough.", "r²SCAN": -2.0, "TASK": -2.0, "LAK": -2.0}], "agreement": {"margin": 0.15, "all methods": {"on_each_member's_sign": {"agree": 2, "disagree": 0}, "on_each_pair's_order": {"agree": 1, "disagree": 0}}, "r²SCAN against LAK": {"on_each_member's_sign": {"agree": 2, "disagree": 0}, "on_each_pair's_order": {"agree": 1, "disagree": 0}, "mean_difference": 0.0, "mean_absolute_difference_as_percent_of_the_mean_size": 0.0, "mean_absolute_difference_in_changes_between_members_as_percent_of_their_mean_size": 0.0}}}, {"quantity": "the change in the gap between the host's band edges, at the undoped lattice, in eV", "methods_and_checks": ["Plane-wave PAW calculations in VASP 6.6.1 (our patched build) of ordered supercells with the undoped lattice, on r²SCAN's structures (with rVV10 in a layered host), with no spin–orbit coupling. Our own script unfolds their bands onto the host's. None of these functionals has the carriers' dynamical screening, which narrows a real doped crystal's gap, and only the hybrid has part of their exchange. The gap's narrowing by carriers missed our check: for Si in β-Ga₂O₃ and Zn in GaAs, HSE06 gave only about 12% of that inferred from measurements, and the meta-GGAs about 5%. For 11 isovalent dopants in tetrahedral hosts and In₂O₃, HSE06's change of gap, with the lattice free, always had the measured sign, and a median error of 0.02 eV, or 18% (15 to 34% in the meta-GGAs). It missed our check on the differences between one host's dopants. The array's shape matters. For 147 dopants in two shapes of cell, scaled to one concentration, r²SCAN's change of gap differed by a median of 0.012 eV (28% of it), and for one in ten by over 0.04 eV, or more than its own size. The edges are the host's own, at Γ and at X, and each is the mean of any states that the dopant splits, at one k-point of the cell. Its own states, a split-off one or another valley may lie further into the gap."], "members": [{"member": "1.56% of the Si sites (7.6×10²⁰ cm⁻³)", "note": "It lowers its site's symmetry to the point group 3m. Another site or form lies close, and the other methods might prefer it. In r²SCAN, TASK and LAK it has a moment. In TASK its carriers are neither clearly free nor clearly bound. In TASK a band edge isn't well defined. In r²SCAN and LAK it mixes so much with the band that its mass is rough.", "r²SCAN": -0.011, "LAK": -0.018}, {"member": "3.12% of the Si sites (1.5×10²¹ cm⁻³)", "note": "It lowers its site's symmetry to the point group 3m. Another site or form lies close, and the other methods might prefer it. In HSE06, r²SCAN, TASK and LAK it has a moment. In HSE06, r²SCAN and TASK its carriers are neither clearly free nor clearly bound. In HSE06, r²SCAN and TASK a band edge isn't well defined.", "LAK": 0.033}, {"member": "6.25% of the Si sites (3.0×10²¹ cm⁻³)", "note": "Another site or form lies close, and the other methods might prefer it. In HSE06 it has a moment. In HSE06 its carriers are neither clearly free nor clearly bound. In r²SCAN, TASK and LAK its effect on the Fermi level is uncertain. In HSE06 a band edge isn't well defined. In r²SCAN, TASK and LAK it mixes so much with the band that its mass is rough.", "r²SCAN": -0.024, "TASK": -0.024, "LAK": -0.043}], "agreement": {"margin": 0.01, "all methods": {"on_each_member's_sign": {"agree": 2, "disagree": 0}, "on_each_pair's_order": {"agree": 1, "disagree": 0}}, "r²SCAN against LAK": {"on_each_member's_sign": {"agree": 2, "disagree": 0}, "on_each_pair's_order": {"agree": 1, "disagree": 0}, "mean_difference": 0.013, "mean_absolute_difference_as_percent_of_the_mean_size": 42.6, "mean_absolute_difference_in_changes_between_members_as_percent_of_their_mean_size": 48.0}}}, {"quantity": "the change in the gap once the lattice is free, in eV", "methods_and_checks": ["Plane-wave PAW calculations in VASP 6.6.1 (our patched build) of ordered supercells with the undoped lattice, on r²SCAN's structures (with rVV10 in a layered host), with no spin–orbit coupling. Our own script unfolds their bands onto the host's. None of these functionals has the carriers' dynamical screening, which narrows a real doped crystal's gap, and only the hybrid has part of their exchange. The gap's narrowing by carriers missed our check: for Si in β-Ga₂O₃ and Zn in GaAs, HSE06 gave only about 12% of that inferred from measurements, and the meta-GGAs about 5%. For 11 isovalent dopants in tetrahedral hosts and In₂O₃, HSE06's change of gap, with the lattice free, always had the measured sign, and a median error of 0.02 eV, or 18% (15 to 34% in the meta-GGAs). It missed our check on the differences between one host's dopants. The array's shape matters. For 147 dopants in two shapes of cell, scaled to one concentration, r²SCAN's change of gap differed by a median of 0.012 eV (28% of it), and for one in ten by over 0.04 eV, or more than its own size. The edges are the host's own, at Γ and at X, and each is the mean of any states that the dopant splits, at one k-point of the cell. Its own states, a split-off one or another valley may lie further into the gap. To that is added the undoped host's change of gap, in r²SCAN, under the strain that would free the doped cell."], "members": [{"member": "1.56% of the Si sites (7.6×10²⁰ cm⁻³)", "note": "It lowers its site's symmetry to the point group 3m. Another site or form lies close, and the other methods might prefer it. In r²SCAN, TASK and LAK it has a moment. In TASK its carriers are neither clearly free nor clearly bound. In TASK a band edge isn't well defined. In r²SCAN and LAK it mixes so much with the band that its mass is rough.", "r²SCAN": -0.011, "LAK": -0.018}, {"member": "3.12% of the Si sites (1.5×10²¹ cm⁻³)", "note": "It lowers its site's symmetry to the point group 3m. Another site or form lies close, and the other methods might prefer it. In HSE06, r²SCAN, TASK and LAK it has a moment. In HSE06, r²SCAN and TASK its carriers are neither clearly free nor clearly bound. In HSE06, r²SCAN and TASK a band edge isn't well defined.", "LAK": 0.033}, {"member": "6.25% of the Si sites (3.0×10²¹ cm⁻³)", "note": "Another site or form lies close, and the other methods might prefer it. In HSE06 it has a moment. In HSE06 its carriers are neither clearly free nor clearly bound. In r²SCAN, TASK and LAK its effect on the Fermi level is uncertain. In HSE06 a band edge isn't well defined. In r²SCAN, TASK and LAK it mixes so much with the band that its mass is rough.", "r²SCAN": -0.027, "TASK": -0.026, "LAK": -0.046}], "agreement": {"margin": 0.01, "all methods": {"on_each_member's_sign": {"agree": 2, "disagree": 0}, "on_each_pair's_order": {"agree": 1, "disagree": 0}}, "r²SCAN against LAK": {"on_each_member's_sign": {"agree": 2, "disagree": 0}, "on_each_pair's_order": {"agree": 1, "disagree": 0}, "mean_difference": 0.013, "mean_absolute_difference_as_percent_of_the_mean_size": 40.6, "mean_absolute_difference_in_changes_between_members_as_percent_of_their_mean_size": 42.9}}}, {"quantity": "the Fermi level's depth into the valence band, in eV", "methods_and_checks": ["Plane-wave PAW calculations in VASP 6.6.1 (our patched build) of ordered supercells with the undoped lattice, on r²SCAN's structures (with rVV10 in a layered host), with no spin–orbit coupling. Our own script unfolds their bands onto the host's. The rise of the absorption edge, or of the Fermi level over the valence edge, missed our check: for 10 donors in oxides and GaN, HSE06's was always above the measured one, by a median of 0.24 eV, or 82%, and the meta-GGAs' by 0.23 to 0.29 eV. It had the right order in 39 of the 41 pairs of one lab's samples that differ by over 0.05 eV. Between two shapes of cell, for 120 donors and acceptors in r²SCAN, the dopant's effect on the Fermi level differed by a median of 0.006 eV (2% of its depth), and for one in ten by over 0.04 eV (9%). Its effect on the mass differed by under 4% of the mass for nine in ten."], "members": [{"member": "1.56% of the Si sites (7.6×10²⁰ cm⁻³)", "note": "It lowers its site's symmetry to the point group 3m. Another site or form lies close, and the other methods might prefer it. In r²SCAN, TASK and LAK it has a moment. In TASK its carriers are neither clearly free nor clearly bound. In TASK a band edge isn't well defined. In r²SCAN and LAK it mixes so much with the band that its mass is rough.", "LAK": 0.048}, {"member": "3.12% of the Si sites (1.5×10²¹ cm⁻³)", "note": "It lowers its site's symmetry to the point group 3m. Another site or form lies close, and the other methods might prefer it. In HSE06, r²SCAN, TASK and LAK it has a moment. In HSE06, r²SCAN and TASK its carriers are neither clearly free nor clearly bound. In HSE06, r²SCAN and TASK a band edge isn't well defined.", "LAK": 0.08}, {"member": "6.25% of the Si sites (3.0×10²¹ cm⁻³)", "note": "Another site or form lies close, and the other methods might prefer it. In HSE06 it has a moment. In HSE06 its carriers are neither clearly free nor clearly bound. In r²SCAN, TASK and LAK its effect on the Fermi level is uncertain. In HSE06 a band edge isn't well defined. In r²SCAN, TASK and LAK it mixes so much with the band that its mass is rough.", "TASK": 0.443, "LAK": 0.433}]}, {"quantity": "the holes' optical mass, in free electron masses", "methods_and_checks": ["Plane-wave PAW calculations in VASP 6.6.1 (our patched build) of ordered supercells with the undoped lattice, on r²SCAN's structures (with rVV10 in a layered host), with no spin–orbit coupling. Our own script unfolds their bands onto the host's. The masses missed our check against measured plasma energies: for 10 pairs of host and dopant, HSE06's median error was 32%, and the meta-GGAs' 19 to 34%. In HSE06, Mo in In₂O₃ got no mass, and counts as a miss. P in Ge was within 1%, Sn in In₂O₃ about 10% too light, C in GaAs 45% too heavy, and Nb in SrTiO₃ 65% too light. Two labs' masses for Al in ZnO themselves differ by a factor of 1.8. Between two shapes of cell, for 120 donors and acceptors in r²SCAN, the dopant's effect on the Fermi level differed by a median of 0.006 eV (2% of its depth), and for one in ten by over 0.04 eV (9%). Its effect on the mass differed by under 4% of the mass for nine in ten."], "members": [{"member": "1.56% of the Si sites (7.6×10²⁰ cm⁻³)", "note": "It lowers its site's symmetry to the point group 3m. Another site or form lies close, and the other methods might prefer it. In r²SCAN, TASK and LAK it has a moment. In TASK its carriers are neither clearly free nor clearly bound. In TASK a band edge isn't well defined. In r²SCAN and LAK it mixes so much with the band that its mass is rough.", "r²SCAN": 0.785, "LAK": 0.804}, {"member": "3.12% of the Si sites (1.5×10²¹ cm⁻³)", "note": "It lowers its site's symmetry to the point group 3m. Another site or form lies close, and the other methods might prefer it. In HSE06, r²SCAN, TASK and LAK it has a moment. In HSE06, r²SCAN and TASK its carriers are neither clearly free nor clearly bound. In HSE06, r²SCAN and TASK a band edge isn't well defined.", "LAK": 0.738}, {"member": "6.25% of the Si sites (3.0×10²¹ cm⁻³)", "note": "Another site or form lies close, and the other methods might prefer it. In HSE06 it has a moment. In HSE06 its carriers are neither clearly free nor clearly bound. In r²SCAN, TASK and LAK its effect on the Fermi level is uncertain. In HSE06 a band edge isn't well defined. In r²SCAN, TASK and LAK it mixes so much with the band that its mass is rough.", "r²SCAN": 0.826, "TASK": 0.785, "LAK": 0.834}], "agreement": {"margin": 0.06, "all methods": {"on_each_member's_sign": {"agree": 2, "disagree": 0}, "on_each_pair's_order": {"agree": 0, "disagree": 0, "too_close_to_tell": 1}}, "r²SCAN against LAK": {"on_each_member's_sign": {"agree": 2, "disagree": 0}, "on_each_pair's_order": {"agree": 0, "disagree": 0, "too_close_to_tell": 1}, "mean_difference": -0.0135, "mean_absolute_difference_as_percent_of_the_mean_size": 1.6, "mean_absolute_difference_in_changes_between_members_as_percent_of_their_mean_size": null}}}, {"quantity": "the holes' optical mass over that of the undoped host's rigid bands with as many, less one, in %", "methods_and_checks": ["Plane-wave PAW calculations in VASP 6.6.1 (our patched build) of ordered supercells with the undoped lattice, on r²SCAN's structures (with rVV10 in a layered host), with no spin–orbit coupling. Our own script unfolds their bands onto the host's. Between two shapes of cell, for 120 donors and acceptors in r²SCAN, the dopant's effect on the Fermi level differed by a median of 0.006 eV (2% of its depth), and for one in ten by over 0.04 eV (9%). Its effect on the mass differed by under 4% of the mass for nine in ten."], "members": [{"member": "1.56% of the Si sites (7.6×10²⁰ cm⁻³)", "note": "It lowers its site's symmetry to the point group 3m. Another site or form lies close, and the other methods might prefer it. In r²SCAN, TASK and LAK it has a moment. In TASK its carriers are neither clearly free nor clearly bound. In TASK a band edge isn't well defined. In r²SCAN and LAK it mixes so much with the band that its mass is rough.", "r²SCAN": 16.0, "LAK": 18.0}, {"member": "3.12% of the Si sites (1.5×10²¹ cm⁻³)", "note": "It lowers its site's symmetry to the point group 3m. Another site or form lies close, and the other methods might prefer it. In HSE06, r²SCAN, TASK and LAK it has a moment. In HSE06, r²SCAN and TASK its carriers are neither clearly free nor clearly bound. In HSE06, r²SCAN and TASK a band edge isn't well defined.", "LAK": 5.0}, {"member": "6.25% of the Si sites (3.0×10²¹ cm⁻³)", "note": "Another site or form lies close, and the other methods might prefer it. In HSE06 it has a moment. In HSE06 its carriers are neither clearly free nor clearly bound. In r²SCAN, TASK and LAK its effect on the Fermi level is uncertain. In HSE06 a band edge isn't well defined. In r²SCAN, TASK and LAK it mixes so much with the band that its mass is rough.", "r²SCAN": 9.0, "TASK": 9.0, "LAK": 9.0}], "agreement": {"margin": 8.0, "all methods": {"on_each_member's_sign": {"agree": 2, "disagree": 0}, "on_each_pair's_order": {"agree": 0, "disagree": 0, "too_close_to_tell": 1}}, "r²SCAN against LAK": {"on_each_member's_sign": {"agree": 2, "disagree": 0}, "on_each_pair's_order": {"agree": 0, "disagree": 0, "too_close_to_tell": 1}, "mean_difference": -1.0, "mean_absolute_difference_as_percent_of_the_mean_size": 7.4, "mean_absolute_difference_in_changes_between_members_as_percent_of_their_mean_size": 22.2}}}, {"quantity": "the lattice's mean linear strain over the dopants' density, in Å³", "methods_and_checks": ["r²SCAN in VASP 6.6.1 (our patched build): the stress of an ordered supercell, relaxed at the undoped lattice, over the host's stiffness. Against measured lattices, for 17 dopants in Si, Ge, diamond, GaAs, GaSb and two oxides, the median error in the strain over the dopants' density was 0.25 Å³, or 9%, with every sign right, which passed our check. In those oxides, Nb's in SrTiO₃ was 1% too large, and Sn's in In₂O₃ 37% too small. It has no layered host."], "members": [{"member": "1.56% of the Si sites (7.6×10²⁰ cm⁻³)", "note": "It lowers its site's symmetry to the point group 3m. Another site or form lies close, and the other methods might prefer it. In r²SCAN, TASK and LAK it has a moment. In TASK its carriers are neither clearly free nor clearly bound. In TASK a band edge isn't well defined. In r²SCAN and LAK it mixes so much with the band that its mass is rough.", "r²SCAN": -0.1}, {"member": "3.12% of the Si sites (1.5×10²¹ cm⁻³)", "note": "It lowers its site's symmetry to the point group 3m. Another site or form lies close, and the other methods might prefer it. In HSE06, r²SCAN, TASK and LAK it has a moment. In HSE06, r²SCAN and TASK its carriers are neither clearly free nor clearly bound. In HSE06, r²SCAN and TASK a band edge isn't well defined.", "r²SCAN": -0.11}, {"member": "6.25% of the Si sites (3.0×10²¹ cm⁻³)", "note": "Another site or form lies close, and the other methods might prefer it. In HSE06 it has a moment. In HSE06 its carriers are neither clearly free nor clearly bound. In r²SCAN, TASK and LAK its effect on the Fermi level is uncertain. In HSE06 a band edge isn't well defined. In r²SCAN, TASK and LAK it mixes so much with the band that its mass is rough.", "r²SCAN": -0.39}]}]}